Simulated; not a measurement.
{"formula": "KLiF2", "space_group": "P4/nmm", "property": "Bader charges", "method": {"name": "r²SCAN, with Bader's analysis of the density", "program": "our DFT code", "known_error": "In our tests on over 100 crystals, our DFT code's and VASP's mean charges of an element differed by 0.01 e in the median, and by about 0.3 e at most, in perchlorates, where our DFT code's match a calculation with all the electrons."}, "notes": ["A Bader charge is not an oxidation state: in a salt it's usually smaller, and in an alloy it also counts how the atoms share the space.", "Our own script averages the atoms' charges, and gives any maximum of the density on a bond between two like atoms of a non-metal or metalloid to those atoms.", "The remaining notes are on the crystal's structure and ground state.", "The gap of a halide in r²SCAN is typically 25 to 35% too narrow, by our tests."], "structure": {"origin_choice": 2, "cell": {"a": 3.763, "c": 7.409}, "sites": [["K", "2c", 0.25, 0.25, 0.3144], ["Li", "2c", 0.25, 0.25, 0.9214], ["F", "2a", 0.75, 0.25, 0], ["F", "2c", 0.25, 0.25, 0.6701]], "relaxed_in": "r²SCAN", "starting_structure": "a calculated one, made by putting other elements into a structure from the Materials Project or the Crystallography Open Database and relaxing it with the learned potential PET-OMat"}, "values": {"mean_charges_e": {"K": 0.87, "Li": 0.91, "F": -0.89}, "mean_basin_volumes_Å3": {"K": 18.3, "Li": 2.8, "F": 15.6}}, "ground_state": {"method": "r²SCAN", "program": "our DFT code", "energy_above_hull_meV_per_atom": 7, "magnetic_order": "none"}, "run_times": {"this_property": ["Our DFT code, r²SCAN single point with Bader charges (8 atoms, 384 k-points): 6 s on 4 vCPUs (AMD EPYC)."]}}